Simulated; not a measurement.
{"formula": "Sr3Au4Ga2", "space_group": "C2/m", "property": "electric field gradients and quadrupole couplings", "method": {"name": "r²SCAN", "program": "dft", "known_error": "These runs use's own PAW data, which differ from the ground state's."}, "notes": ["The gradients are for atoms at rest. Vzz is the tensor's principal value of largest size. A coupling is the size of eQVzz/h, for the isotope's tabulated quadrupole moment Q (Stone, IAEA, INDC(NDS)-0833, 2021). A site's number counts its element's sites in the structure's order.", "Spin–orbit coupling is left out, which can move the gradients at and beside Au. In our tests it moved some heavy elements' by next to nothing, and Bi's in Bi₂Se₃ by over half."], "caution": "Some of these results are doubtful; see the notes after them.", "values": {"sites": {"Sr1": {"Vzz_1e21_V_per_m2": -3.06, "asymmetry": 0.31, "isotope": "87Sr", "quadrupole_coupling_size_MHz": 22.6, "highest_NQR_line_MHz": 3.73}, "Sr2": {"Vzz_1e21_V_per_m2": -1.37, "asymmetry": 0.5, "isotope": "87Sr", "quadrupole_coupling_size_MHz": 10.1, "highest_NQR_line_MHz": 1.65}, "Au1": {"Vzz_1e21_V_per_m2": -24.2, "asymmetry": 0.35, "Vzz_axis": "along b", "isotope": "197Au", "quadrupole_coupling_size_MHz": 320, "highest_NQR_line_MHz": 163}, "Au2": {"Vzz_1e21_V_per_m2": 34.8, "asymmetry": 0.54, "Vzz_axis": "at 86° to its shortest bond (to Ga)", "isotope": "197Au", "quadrupole_coupling_size_MHz": 460, "highest_NQR_line_MHz": 241}, "Ga": {"Vzz_1e21_V_per_m2": 6.76, "asymmetry": 0.29, "isotope": "69Ga", "quadrupole_coupling_size_MHz": 28.0, "highest_NQR_line_MHz": 14.2}}}, "structure": {"cell": {"a": 11.271, "b": 4.665, "c": 9.024, "beta": 110.83}, "sites": [["Sr", "2a", 0, 0, 0], ["Sr", "4i", 0.3663, 0, 0.309], ["Au", "4i", 0.1054, 0, 0.4161], ["Au", "4i", 0.2789, 0, 0.9236], ["Ga", "4i", 0.3366, 0, 0.667]], "relaxed_in": "r²SCAN", "starting_structure": "a calculated one from the Open Quantum Materials Database"}, "ground_state": {"method": "r²SCAN", "program": "dft", "energy_above_hull_meV_per_atom": 5, "magnetic_order": "none"}, "notes_on_the_results": {"notes": ["By Löwdin's projections in the DFT code, Au1's d orbitals hold 9.63 electrons, and dxy + dx²−y² − (dxz + dyz)/2 − dz² is +0.06, with z along the axis of Vzz; Au2's d orbitals hold 9.68 electrons, and dxy + dx²−y² − (dxz + dyz)/2 − dz² is −0.02, with z along the axis of Vzz. These counts move charge from anions to cations, so they compare only between sites with like neighbours, and to about 0.03 electron. A positive imbalance makes Vzz more positive, but uneven p orbitals, which aren't counted, often outweigh it.", "The gradient at Au1 and Au2 is less sure than the known error says. Those of linear gold(I) were 11 to 38% too small, and those of square-planar gold(III) up to 1.9 mm/s off, most of all where the measured one is near zero.", "At Sr1, Sr2 and Ga, a coarser mesh of k-points may change the gradient by up to a quarter, or by 0.04 × 10²¹ V/m² where it is small."]}, "run_times": {"this_property": ["r²SCAN single point with electric field gradients (9 atoms, 1,920 k-points): 98 s on 16 vCPUs (Intel Xeon).", "r²SCAN single point with electric field gradients on a coarser k-mesh as a check (9 atoms, 972 k-points): 92 s on 4 vCPUs (Intel Xeon).", "r²SCAN single point (9 atoms, 480 k-points): 18 s on 16 vCPUs (AMD EPYC).", "Together these used 37 vCPU-minutes."]}}